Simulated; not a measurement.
{"formula": "K2AcPuO6", "space_group": "P2_1/c", "property": "magnetic ground state among collinear orders", "method": {"name": "r²SCAN+U (U = 1 eV on Pu)", "program": "dft", "known_error": "Our tests don't give its error for the magnetic order of a compound of Np or Pu, and it can choose the wrong order, or give one to a crystal that really has none."}, "notes": ["The moments are spins alone, and a site's is that within a sphere whose radius is about 0.4 of its atom's shortest bond.", "A label such as O1 counts that element's sites, in the structure's order.", "The values with spin–orbit coupling rest on a further run, with no atom moved and the spins started along c. All the others leave it out. A small change in an actinide's spin doesn't show that the coupling matters little.", "The moments on plutonium are the spins alone, without the orbital moment, which opposes the spin and is usually as large or larger. The real moments on plutonium, and their order, may be quite different, or they may vanish.", "With spin–orbit coupling a gap in r²SCAN+U is usually too narrow, so it needn't be nearer the real one than the gap without."], "caution": "Some of these results are doubtful; see the notes after them.", "values": {"magnetic_order": "antiferromagnetic", "kind_of_order_is_decided_in_this_method": true, "net_moment_μB_per_formula_unit": 0.0, "site_moments_μB": {"Pu": [1.28, -1.28], "O1": [0.08, -0.08], "O2": [0.08, -0.08], "O3": [0.08, -0.08]}, "with_spin_orbit": {"sizes_of_spin_moments_μB": {"Pu": 1.17}}, "without_it_on_the_same_k_points": {"sizes_of_spin_moments_μB": {"Pu": 1.28}}, "list_of_orders": [{"order": "the ground state's order (spins opposed in half of the Pu–Pu pairs at 6.23 Å)", "energy_meV_per_magnetic_atom": -4.0}, {"order": "spins opposed in 1/3 of the Pu–Pu pairs at 6.23 Å", "energy_meV_per_magnetic_atom": -1.3}, {"order": "parallel spins", "energy_meV_per_magnetic_atom": 0}, {"order": "spins opposed in 2/3 of the Pu–Pu pairs at 6.23 Å", "energy_meV_per_magnetic_atom": 0.1}]}, "structure": {"cell": {"a": 6.232, "b": 6.235, "c": 10.784, "beta": 125.13}, "sites": [["K", "4e", 0.2536, 0.0186, 0.7505], ["Ac", "2a", 0, 0, 0], ["Pu", "2d", 0.5, 0, 0.5], ["O", "4e", 0.2185, 0.0113, 0.2764], ["O", "4e", 0.2757, 0.6945, 0.029], ["O", "4e", 0.3392, 0.2447, 0.0308]], "relaxed_in": "r²SCAN+U (U = 1 eV on Pu)", "starting_structure": "a calculated one from the Alexandria database"}, "ground_state": {"method": "r²SCAN+U", "program": "dft", "energy_above_hull_meV_per_atom": 15}, "notes_on_the_results": {"notes": ["By their coarse meshes of k-points, the list's energies can be several meV off.", "Spins are opposed in half of the Pu–Pu pairs at 6.23 Å and in all at 8.82 Å. The spins form alternating (1 0 −2) layers, 5.1 Å apart. With its spins parallel, the net moment is 1.00 μB per formula unit, which counts the spin outside the spheres too.", "This is the lowest state found from nine collinear starts. The list's distances and energies, per Pu, are from rougher runs with fewer k-points, on the structure relaxed from parallel spins. With the full k-points, and relaxed only where that promised a gain, this state lies 4.0 meV per Pu below parallel spins. Relaxing this order promised next to no gain, so its structure is the one to which the parallel start relaxed. The list leaves out the state without moments, which lies at +962.", "The electrons with a U may settle in several states, and this is the lowest that a search found in this cell.", "The ground state's band edges weren't searched for again with spin–orbit coupling, so its gap with that may be too wide."]}}